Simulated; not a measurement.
{"material": "amorphous Al₀.₆Zr₀.₄O₁.₇ on InAlAs₂", "family": "amorphous insulators on silicon, germanium and other cubic channels", "design": {"channel": "InAlAs2", "host": "Al", "guest": "Zr", "share": 0.4, "nitrogen": 0}, "what": "one cell of amorphous Al₀.₆Zr₀.₄O₁.₇", "formula": "Al24Zr16O68", "method": "Quenched from the melt with the learned potential PET-MAD, which also gave the vibrations, and relaxed with its cell in r²SCAN (our DFT code). The gap with vibrations is from one snapshot, so its difference from the gap at rest is noisy. A gap is at Γ. It passes over one filled level for every 20 anions, and up to as many empty ones that are spread over fewer than ten atoms. The optical permittivity is from r²SCAN in VASP.", "check_against_measurements": {"summary": "This method failed its check, against internal photoemission from one group on 12 channels and photoemission from seven groups on silicon. Between channels, a change in the insulator's conduction edge over the channel's valence edge was 0.68 eV off (root mean square), where 0.5 was allowed and predicting no change gives 0.70. A change of insulator was 0.69 eV off for electrons, against 0.64, and 0.87 for holes, against 0.92. Without silica, both were about twice as far off as predicting no change. Against internal photoemission, the conduction edges of insulators other than silica lay 0.5 eV too low on silicon, on average, and 0.5 eV too high on germanium. Barriers for holes were 0.7 eV too high on average, and Al₂O₃'s and HfO₂'s on silicon 0.9 to 2.3 eV too high. Nine of the alloy channels weren't compared, SiGe among them. The channel's gap, which the barrier for electrons subtracts, is unchecked, as are the density, the permittivity and the bonds.", "properties": {}}, "caveats": ["By our own rule, a cell is partly crystallised if its cations' strongest Bragg peak is over half a perfect crystal's. Glassy ones have 0.15 to 0.4 of it, and some lie between.", "The hybrid's gaps of these glasses can miss those of real films by about 2 eV either way. Silica's is 9.9 eV against a measured 8.9 (Afanas'ev and Stesmans, 2000)."], "quench_ps": 14.1, "partly_crystallised": false, "density_g_cm3": 4.094, "optical_permittivity_zz": 3.434, "gap_ev": {"r2scan": 4.338, "hse06": 5.455, "dielectric_dependent_pbe0": 6.63, "dielectric_dependent_pbe0_with_vibrations": 6.366}, "cations": {"Al": {"anions_around": 4.75, "median_bond_angstrom": 1.817}, "Zr": {"anions_around": 6.25, "median_bond_angstrom": 2.122}}, "largest_force_left_ev_angstrom": 0.028, "structure_from_learned_potential": {"lattice_angstrom": [[10.938, 0.0, 0.0], [0.0, 10.938, 0.0], [0.0, 0.0, 10.938]], "sites_fractional": [["O", 0.2629, 0.5211, 0.9712], ["O", 0.3994, 0.4915, 0.3158], ["Al", 0.2672, 0.3947, 0.3163], ["O", 0.3641, 0.2821, 0.8583], ["O", 0.4833, 0.7659, 0.3326], ["O", 0.0586, 0.8599, 0.4553], ["O", 0.5185, 0.9564, 0.1949], ["O", 0.684, 0.3216, 0.1571], ["O", 0.4913, 0.2191, 0.2607], ["Al", 0.0625, 0.7895, 0.719], ["O", 0.8165, 0.8988, 0.433], ["Zr", 0.155, 0.6779, 0.9566], ["O", 0.5986, 0.7181, 0.0367], ["Zr", 0.1271, 0.0271, 0.0563], ["O", 0.5259, 0.4504, 0.9892], ["Zr", 0.6843, 0.435, 0.8828], ["O", 0.1427, 0.197, 0.1274], ["Zr", 0.5261, 0.407, 0.1772], ["Zr", 0.879, 0.2965, 0.5521], ["O", 0.9091, 0.7433, 0.6422], ["O", 0.1941, 0.0615, 0.8875], ["O", 0.6761, 0.0836, 0.3274], ["Zr", 0.3285, 0.6855, 0.6503], ["Al", 0.529, 0.7885, 0.1772], ["Zr", 0.5924, 0.444, 0.5617], ["Al", 0.6192, 0.1883, 0.4476], ["O", 0.2161, 0.793, 0.8169], ["O", 0.6406, 0.2513, 0.8516], ["Zr", 0.4908, 0.1413, 0.8728], ["O", 0.711, 0.3292, 0.4068], ["Al", 0.8368, 0.1263, 0.0705], ["Al", 0.555, 0.8949, 0.6984], ["Zr", 0.1588, 0.3794, 0.049], ["Al", 0.4021, 0.9637, 0.0778], ["Al", 0.5916, 0.1092, 0.1828], ["O", 0.6039, 0.8145, 0.8299], ["O", 0.0138, 0.4394, 0.6305], ["O", 0.9744, 0.3356, 0.0331], ["O", 0.2607, 0.2281, 0.3445], ["Al", 0.9486, 0.8851, 0.3396], ["O", 0.7635, 0.5324, 0.0283], ["O", 0.397, 0.8591, 0.6758], ["Zr", 0.6208, 0.914, 0.388], ["Al", 0.1259, 0.7119, 0.4631], ["O", 0.4477, 0.1294, 0.0546], ["O", 0.1153, 0.9425, 0.6847], ["O", 0.0172, 0.6263, 0.3931], ["Al", 0.7091, 0.7243, 0.9114], ["Al", 0.2777, 0.9468, 0.7795], ["O", 0.2865, 0.6932, 0.456], ["Al", 0.9398, 0.8423, 0.0789], ["O", 0.5117, 0.0566, 0.4832], ["O", 0.6435, 0.8477, 0.5718], ["Al", 0.962, 0.2887, 0.8673], ["O", 0.4109, 0.9431, 0.9088], ["O", 0.8751, 0.4275, 0.8485], ["O", 0.4868, 0.5946, 0.5391], ["O", 0.222, 0.2627, 0.6337], ["Zr", 0.3941, 0.4698, 0.8482], ["Al", 0.4212, 0.6334, 0.3926], ["O", 0.0461, 0.5581, 0.0439], ["O", 0.1248, 0.3004, 0.867], ["O", 0.7762, 0.4566, 0.6047], ["O", 0.4157, 0.6579, 0.8313], ["O", 0.1289, 0.423, 0.23], ["O", 0.0202, 0.6699, 0.8295], ["Al", 0.0967, 0.9989, 0.5342], ["Al", 0.3381, 0.1838, 0.1944], ["O", 0.6833, 0.8046, 0.2448], ["O", 0.8319, 0.7596, 0.0031], ["O", 0.347, 0.0929, 0.7224], ["O", 0.8793, 0.4881, 0.2251], ["O", 0.5535, 0.4484, 0.7406], ["Al", 0.4725, 0.7781, 0.9278], ["O", 0.1803, 0.443, 0.4472], ["Al", 0.9103, 0.4759, 0.0585], ["Al", 0.8076, 0.8577, 0.5901], ["O", 0.9243, 0.2282, 0.7138], ["Al", 0.0269, 0.4817, 0.34], ["O", 0.1007, 0.8302, 0.0477], ["Al", 0.8036, 0.3366, 0.2688], ["O", 0.3306, 0.3434, 0.1448], ["O", 0.7304, 0.1837, 0.5817], ["O", 0.2803, 0.0219, 0.1633], ["O", 0.9393, 0.9996, 0.0547], ["Zr", 0.3525, 0.1496, 0.5286], ["O", 0.5915, 0.0426, 0.7506], ["O", 0.8862, 0.2027, 0.2111], ["Zr", 0.7608, 0.6541, 0.1781], ["O", 0.9519, 0.3416, 0.3836], ["O", 0.8644, 0.1699, 0.9175], ["O", 0.9172, 0.7795, 0.2234], ["O", 0.6205, 0.5555, 0.2433], ["Zr", 0.8996, 0.5646, 0.7128], ["O", 0.2833, 0.5003, 0.6948], ["O", 0.244, 0.0245, 0.4845], ["Al", 0.2326, 0.2042, 0.7897], ["O", 0.0068, 0.1292, 0.4861], ["O", 0.5013, 0.2927, 0.5211], ["Al", 0.1731, 0.4146, 0.604], ["O", 0.1431, 0.6896, 0.6216], ["O", 0.8338, 0.9619, 0.7065], ["O", 0.3921, 0.7943, 0.0759], ["Zr", 0.7699, 0.1178, 0.7584], ["O", 0.735, 0.6075, 0.8024], ["O", 0.0341, 0.0071, 0.267], ["Zr", 0.0507, 0.1808, 0.3083], ["O", 0.688, 0.0791, 0.0613]]}, "structure_after_r2scan": {"lattice_angstrom": [[10.808, -0.162, -0.339], [-0.162, 10.976, -0.196], [-0.339, -0.196, 10.94]], "sites_fractional": [["O", 0.273, 0.524, 0.9832], ["O", 0.4056, 0.4864, 0.3259], ["Al", 0.2694, 0.3917, 0.3309], ["O", 0.3787, 0.279, 0.8648], ["O", 0.4753, 0.7631, 0.3198], ["O", 0.0562, 0.8595, 0.4589], ["O", 0.5242, 0.952, 0.1851], ["O", 0.6701, 0.2997, 0.1566], ["O", 0.4948, 0.2149, 0.2769], ["Al", 0.0713, 0.7916, 0.7281], ["O", 0.8132, 0.8995, 0.4377], ["Zr", 0.1747, 0.6894, 0.973], ["O", 0.5914, 0.7191, 0.0286], ["Zr", 0.1212, 0.0316, 0.044], ["O", 0.5322, 0.4481, 0.9889], ["Zr", 0.6844, 0.4392, 0.8752], ["O", 0.1354, 0.194, 0.13], ["Zr", 0.5247, 0.404, 0.1767], ["Zr", 0.8718, 0.2987, 0.5441], ["O", 0.9102, 0.745, 0.6483], ["O", 0.2008, 0.0697, 0.8888], ["O", 0.6804, 0.0834, 0.319], ["Zr", 0.3357, 0.6739, 0.6449], ["Al", 0.5246, 0.7835, 0.1689], ["Zr", 0.5836, 0.4493, 0.5634], ["Al", 0.607, 0.1932, 0.4261], ["O", 0.2094, 0.8148, 0.8418], ["O", 0.6512, 0.2564, 0.8436], ["Zr", 0.5105, 0.1397, 0.8876], ["O", 0.7135, 0.3293, 0.398], ["Al", 0.833, 0.1184, 0.054], ["Al", 0.554, 0.8933, 0.6948], ["Zr", 0.1645, 0.3861, 0.056], ["Al", 0.3985, 0.9649, 0.0755], ["Al", 0.5951, 0.1211, 0.1734], ["O", 0.6023, 0.8134, 0.8252], ["O", 0.0098, 0.4411, 0.6288], ["O", 0.9807, 0.3422, 0.0325], ["O", 0.2596, 0.2273, 0.3455], ["Al", 0.941, 0.887, 0.3461], ["O", 0.764, 0.5285, 0.0294], ["O", 0.3914, 0.8543, 0.68], ["Zr", 0.6194, 0.9197, 0.3814], ["Al", 0.1203, 0.7135, 0.4666], ["O", 0.4483, 0.1344, 0.065], ["O", 0.1219, 0.945, 0.6852], ["O", 0.0074, 0.6162, 0.4049], ["Al", 0.7058, 0.7261, 0.9104], ["Al", 0.2794, 0.9507, 0.7814], ["O", 0.2786, 0.6873, 0.4482], ["Al", 0.9448, 0.8399, 0.0908], ["O", 0.5082, 0.056, 0.4714], ["O", 0.6386, 0.8496, 0.568], ["Al", 0.9658, 0.2937, 0.8666], ["O", 0.4211, 0.9479, 0.9116], ["O", 0.8811, 0.4348, 0.8541], ["O", 0.4853, 0.6057, 0.5404], ["O", 0.22, 0.2569, 0.6391], ["Zr", 0.3885, 0.4669, 0.8547], ["Al", 0.4159, 0.638, 0.3898], ["O", 0.0575, 0.5691, 0.051], ["O", 0.133, 0.3045, 0.8701], ["O", 0.7668, 0.4516, 0.6119], ["O", 0.405, 0.6575, 0.8307], ["O", 0.1371, 0.4307, 0.2351], ["O", 0.0353, 0.665, 0.8316], ["Al", 0.0967, 0.0025, 0.5381], ["Al", 0.337, 0.1809, 0.2018], ["O", 0.6815, 0.7978, 0.2454], ["O", 0.8308, 0.7532, 0.0122], ["O", 0.3514, 0.0917, 0.726], ["O", 0.8834, 0.4808, 0.2206], ["O", 0.5416, 0.454, 0.7383], ["Al", 0.4699, 0.7835, 0.9202], ["O", 0.1792, 0.4352, 0.4543], ["Al", 0.9185, 0.4831, 0.0537], ["Al", 0.8064, 0.8559, 0.5925], ["O", 0.9206, 0.2384, 0.7103], ["Al", 0.0288, 0.4764, 0.3418], ["O", 0.103, 0.8351, 0.0624], ["Al", 0.8055, 0.3301, 0.261], ["O", 0.3336, 0.3369, 0.1472], ["O", 0.7244, 0.1817, 0.5684], ["O", 0.2783, 0.0217, 0.1585], ["O", 0.9303, 0.9906, 0.0454], ["Zr", 0.3582, 0.1451, 0.5395], ["O", 0.5915, 0.0421, 0.7508], ["O", 0.8822, 0.1974, 0.1973], ["Zr", 0.7643, 0.6519, 0.18], ["O", 0.9517, 0.3346, 0.3784], ["O", 0.8752, 0.1663, 0.9105], ["O", 0.9196, 0.7739, 0.231], ["O", 0.6228, 0.5513, 0.2395], ["Zr", 0.9038, 0.5672, 0.7192], ["O", 0.2805, 0.4964, 0.6948], ["O", 0.2391, 0.0282, 0.479], ["Al", 0.239, 0.2044, 0.795], ["O", 0.0053, 0.1281, 0.4859], ["O", 0.4969, 0.294, 0.5165], ["Al", 0.1669, 0.4047, 0.6076], ["O", 0.152, 0.6996, 0.6256], ["O", 0.8371, 0.966, 0.7069], ["O", 0.3784, 0.7909, 0.0622], ["Zr", 0.77, 0.1221, 0.7441], ["O", 0.7376, 0.6106, 0.8021], ["O", 0.0202, 0.0021, 0.268], ["Zr", 0.0481, 0.1742, 0.3094], ["O", 0.6732, 0.0856, 0.0351]]}, "run_times": ["r²SCAN and HSE06 on the channel's crystal in our DFT code (8 atoms): 322 s on 16 vCPUs (Intel Xeon).", "melt, quench and vibrations of the glass with PET-MAD, 6 runs (108 atoms): 985 to 3,198 s each on 4 vCPUs (AMD EPYC, Intel Xeon).", "r²SCAN relaxation of the glass in our DFT code, 6 runs (108 atoms): 69 to 282 s each on 16 vCPUs (AMD EPYC, Intel Xeon).", "levels of the glass in our DFT code, once with HSE06 and twice with dielectric-dependent PBE0, 6 runs (108 atoms): 236 to 320 s each on 16 vCPUs (AMD EPYC).", "melt and quench of the insulator on the channel with PET-MAD, 10 runs (254 atoms): 1,048 to 1,678 s each on 16 vCPUs (AMD EPYC).", "r²SCAN relaxation of the stack in our DFT code, 10 runs (254 atoms): 205 to 710 s each on 16 vCPUs (AMD EPYC, Intel Xeon)."]}